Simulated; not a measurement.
{"formula": "Cs5AuI4", "space_group": "I4/m", "property": "electric field gradients and quadrupole couplings", "method": {"name": "r²SCAN+rVV10", "program": "dft", "known_error": "These runs use's own PAW data, which differ from the ground state's."}, "notes": ["The gradients are for atoms at rest. Vzz is the tensor's principal value of largest size. A coupling is the size of eQVzz/h, for the isotope's tabulated quadrupole moment Q (Stone, IAEA, INDC(NDS)-0833, 2021). A site's number counts its element's sites in the structure's order.", "Spin–orbit coupling is left out, which can move the gradients at and beside Au and I. In our tests it moved some heavy elements' by next to nothing, and Bi's in Bi₂Se₃ by over half.", "The remaining notes are on the crystal's structure and ground state.", "In our tests on compounds of Rh, Ir, Pd, Pt or Au with oxygen or a halogen, the gap in r²SCAN+rVV10 was typically 30 to 50% narrower than HSE06's, which may itself be too wide.", "With spin–orbit coupling a gap in r²SCAN+rVV10 is usually too narrow, so it needn't be nearer the real one than the gap without."], "structure": {"cell": {"a": 11.968, "c": 7.595}, "sites": [["Cs", "2a", 0, 0, 0], ["Cs", "8h", 0.2117, 0.4029, 0], ["Au", "2b", 0, 0, 0.5], ["I", "8h", 0.0948, 0.6985, 0]], "relaxed_in": "r²SCAN+rVV10", "starting_structure": "a calculated one from the Alexandria database"}, "values": {"sites": {"Cs1": {"Vzz_1e21_V_per_m2": 4.37, "asymmetry": 0.0, "isotope": "133Cs", "quadrupole_coupling_size_MHz": 0.362, "highest_NQR_line_MHz": 0.078}, "Cs2": {"Vzz_1e21_V_per_m2": 1.55, "asymmetry": 0.41, "isotope": "133Cs", "quadrupole_coupling_size_MHz": 0.128, "highest_NQR_line_MHz": 0.027}, "Au": {"Vzz_1e21_V_per_m2": -0.47, "asymmetry": 0.0, "Vzz_axis": "along c (towards a neighbouring Cs)", "isotope": "197Au", "quadrupole_coupling_size_MHz": 6.21, "highest_NQR_line_MHz": 3.1}, "I": {"Vzz_1e21_V_per_m2": 0.89, "asymmetry": 0.36, "isotope": "127I", "quadrupole_coupling_size_MHz": 14.7, "highest_NQR_line_MHz": 4.31}}}, "ground_state": {"method": "r²SCAN+rVV10", "program": "dft", "energy_above_hull_meV_per_atom": 61, "magnetic_order": "none"}, "notes_on_the_results": {"notes": ["By Löwdin's projections in the DFT code, Au's d orbitals hold 9.85 electrons, and dxy + dx²−y² − (dxz + dyz)/2 − dz² is −0.01, with z along the axis of Vzz. These counts move charge from anions to cations, so they compare only between sites with like neighbours, and to about 0.03 electron. A positive imbalance makes Vzz more positive, but uneven p orbitals, which aren't counted, often outweigh it.", "The gradient at Au is less sure than the known error says. Those of linear gold(I) were 11 to 38% too small, and those of square-planar gold(III) up to 1.9 mm/s off, most of all where the measured one is near zero."]}, "run_times": {"this_property": ["r²SCAN+rVV10 single point with electric field gradients (10 atoms, 96 k-points): 14 s on 4 vCPUs (Intel Xeon).", "r²SCAN+rVV10 single point (10 atoms, 96 k-points): 49 s on 4 vCPUs (Intel Xeon).", "Together these used 4.2 vCPU-minutes."]}}